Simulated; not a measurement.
{"film": "amorphous In–Ga oxide (In:Ga = 1:1)", "defect": "an oxygen vacancy", "method": "Plane-wave PAW DFT in VASP 6.6.1, with the potentials In_d, Ga_d_GW, Zn, O and H, at 450 eV, in a periodic amorphous cell of about 72 metal atoms, made self-consistent at the one k-point (¼, ¼, ¼). Each run begins with a rough one in PBEsol, which in a charged cell gives a BRMIX warning, as it starts from neutral atoms. Every run is a single point at a structure that r²SCAN relaxed in our DFT code, in a cell that a learned potential had quenched. A defect's structure is a minimum from a search about one site. It needn't be the lowest there, nor its charge the stable one. The cell has one defect for about 100 O, and a uniform background cancels any charge. Its O are matched to the perfect film's by the least movement, which also names any vacant site, and a distance from the defect is from the nearest of that site and its H. The O K edge is the absorption of X-rays by one O's 1s electron, in the dipole approximation, as the mean of three polarisations. The cell is made self-consistent, without spin, with a whole 1s electron or half of one taken from that O and from the cell, in the meta-GGA r²SCAN or LAK. With that density held, the empty levels are found at four special k-points. A line's energy is its level, plus the cost in total energy of the whole hole in the same functional, plus one constant for each method, which puts crystalline ZnO's highest peak at 537.6 eV, the median of seven published spectra, which span 1.1 eV. Lines are Gaussians, 1 eV wide at half height, and there are no vibrations or excitations of a second electron. Everything is for 528 to 548 eV. The edge is where the cross-section first reaches 0.25 Mb, the mean energy is weighted by it, and a peak is a maximum that stands out by 3% of the highest. An initial-state shift is the depth of r²SCAN's 1s level with no hole, less the mean in the perfect cell. For that, the levels of the half of the atoms that lie furthest from the defect are aligned with the perfect cell's. The O is the hydroxyl's, or at a vacancy the one within 4 Å whose level the vacancy changes most, up or down. It's compared with the O at the same site of the perfect film. A film's spectrum would be the mean over all its O. The initial-state shifts aren't corrected for the charged defect's periodic images or background. In, Ga and Zn count as bonded to O within 2.65, 2.35 and 2.5 Å, and to H within 2.45, 2.2 and 2.25, and H to O within 1.3.", "film's_making": "The film is modelled by 8 cubic, periodic and stoichiometric cells of 180 atoms, with no surface and no hydrogen of their own. A learned potential cooled each from a melt, at 10 K/ps from 1,900 to 700 K, at no pressure. r²SCAN relaxed the cells to zero pressure, though a cube keeps a shear stress of about 1 GPa, and aged them: it put a vacancy (neutral, and +2) or a proton at each O, or a hydride beside each metal atom, relaxed, undid that and relaxed again, and kept any form that was over 0.04 eV lower with no O–O or metal–metal bond. A wider search can still find lower ones. A sputtered or ALD film isn't made so, and its structure may differ.", "known_errors": "At three sites in r²SCAN with a whole hole, a 3×3×3 mesh in place of the four k-points changed the cross-section by 1% on average, and moved the edge and peaks by at most 0.1 eV, though a faint peak can come or go. No larger cell was tried, and no second code has repeated a spectrum.", "lab_check": "Six measured peaks of crystalline β-Ga₂O₃, In₂O₃ and Mg(OH)₂ were compared with our nearest ones. On the scale that we had fixed beforehand, from the highest peaks of ZnO and MgO, r²SCAN's with a whole hole were 1.0 eV off on average, or 30% of the peaks' spacing, which misses our bar of 15%. That matched different peaks of MgO, so after seeing the spectra we set the scale here on ZnO alone. On it the miss is 0.5 eV (15%) with a whole hole in either functional, which is no fresh test. Half a hole does as well on the oxides, but gives no separate first peak in the hydroxide. The heights weren't checked, and we found no measured spectrum of a film like these or of a defect.", "series": "O K edges: oxygen vacancies in amorphous In–Ga oxide (In:Ga = 1:1)", "cell": {"name": "cell 7, site 87", "atoms_with_no_defect": "In36 Ga36 O108", "side_Å": 13.26, "film's_density_g/cm³": 6.02}, "charge": "+2", "metals_about_the_vacant_site_in_the_perfect_film": "InGa2", "atoms_within_4_Å_of_the_defect_or_described_below,_by_their_numbers_in_this_cell,_xyz_in_Å": "the vacant site: 0.00 0.00 0.00; O 167: 1.18 1.08 0.80; Ga 41: 0.86 -0.59 1.78; O 141: 0.05 -2.06 0.90; In 4: -0.29 -1.91 -1.20; O 147: 1.59 -0.66 -1.56; Ga 47: 1.87 1.09 -0.92; O 115: -0.95 -0.24 2.67; O 106: -2.93 0.08 0.54; Ga 68: -2.11 0.99 1.91; O 160: 2.65 -1.09 1.23; O 90: -1.27 2.54 1.47; O 148: -0.76 -1.00 -3.01; O 175: -2.29 -2.43 -1.07; In 33: 0.86 3.02 1.58; O 94: 1.42 2.54 -1.98; In 30: 2.57 -2.43 -0.33; In 15: -3.24 -1.98 0.75; O 143: 1.08 -3.50 -1.33; O 104: -0.84 1.79 -3.40; O 151: 1.39 -0.54 3.65; O 126: 3.77 0.85 -0.87; Ga 52: -2.00 0.31 -3.41", "about_this_form": ["A wider search in r²SCAN has since found a lower form at this site and charge."], "O": "atom 126", "is": "the most changed O within 4 Å", "neighbours_(and_how_many_O_each_metal_has)": "Ga at 1.92 Å (4 O), In at 2.15 Å (5 O), In at 2.25 Å (6 O), In at 2.34 Å (6 O)", "from_the_defect_Å": 3.96, "in_the_perfect_film": "In at 2.07 Å (6 O), In at 2.08 Å (6 O), In at 2.11 Å (6 O)", "moved_from_there_Å": 0.42, "initial-state_shift_in_r²SCAN_eV": 0.34, "of_which_the_change_from_the_perfect_film_eV": 1.25, "absorption_in_the_perfect_film": {"cross-section_in_Mb_at_every_0.5_eV_from_528_eV": {"r²SCAN, whole hole": "0.00 0.00 0.00 0.00 0.02 0.06 0.14 0.30 0.52 0.68 0.76 0.69 0.55 0.50 0.57 0.69 0.74 0.73 0.84 0.92 0.86 0.79 0.69 0.64 0.64 0.59 0.49 0.42 0.40 0.39 0.42 0.40 0.31 0.26 0.24 0.24 0.26 0.29 0.31 0.33 0.34", "r²SCAN, half a hole": "0.00 0.00 0.01 0.02 0.06 0.11 0.20 0.34 0.51 0.68 0.80 0.70 0.55 0.53 0.63 0.72 0.73 0.81 0.94 0.95 0.96 0.97 0.90 0.89 0.91 0.81 0.65 0.56 0.51 0.52 0.53 0.45 0.35 0.31 0.30 0.30 0.31 0.32 0.34 0.36 0.38", "LAK, whole hole": "0.00 0.00 0.00 0.01 0.02 0.07 0.15 0.30 0.51 0.64 0.71 0.65 0.56 0.58 0.63 0.67 0.70 0.71 0.82 0.88 0.82 0.75 0.64 0.59 0.60 0.56 0.48 0.43 0.41 0.40 0.41 0.38 0.31 0.25 0.24 0.23 0.26 0.29 0.31 0.33 0.33"}, "peaks_in_eV_(and_Mb)": {"r²SCAN, whole hole": "533.1 (0.76), 537.5 (0.92), 543.1 (0.42)", "r²SCAN, half a hole": "533.0 (0.80), 538.3 (0.98), 542.8 (0.54)", "LAK, whole hole": "533.0 (0.71), 537.4 (0.88)"}, "edge_eV": {"r²SCAN, whole hole": 531.37, "r²SCAN, half a hole": 531.2, "LAK, whole hole": 531.36}, "mean_energy_eV": {"r²SCAN, whole hole": 538.34, "r²SCAN, half a hole": 538.54, "LAK, whole hole": 538.33}}, "absorption_with_the_defect": {"cross-section_in_Mb_at_every_0.5_eV_from_528_eV": {"r²SCAN, whole hole": "0.00 0.00 0.00 0.00 0.00 0.01 0.03 0.11 0.32 0.61 0.79 0.82 0.86 0.83 0.76 0.82 0.84 0.83 0.87 1.01 1.02 0.78 0.60 0.58 0.57 0.55 0.50 0.41 0.36 0.34 0.32 0.31 0.30 0.29 0.27 0.24 0.23 0.24 0.23 0.24 0.26", "r²SCAN, half a hole": "0.00 0.00 0.00 0.00 0.00 0.02 0.07 0.18 0.38 0.58 0.69 0.77 0.83 0.78 0.82 0.87 0.89 0.92 1.06 1.26 1.19 0.95 0.85 0.85 0.83 0.81 0.67 0.54 0.48 0.44 0.41 0.38 0.37 0.35 0.30 0.28 0.28 0.26 0.26 0.27 0.29", "LAK, whole hole": "0.00 0.00 0.00 0.00 0.00 0.01 0.04 0.13 0.34 0.61 0.76 0.78 0.84 0.84 0.79 0.84 0.83 0.80 0.82 0.96 0.97 0.75 0.58 0.55 0.53 0.51 0.48 0.40 0.36 0.35 0.33 0.32 0.29 0.28 0.26 0.23 0.23 0.23 0.23 0.24 0.26"}, "peaks_in_eV_(and_Mb)": {"r²SCAN, whole hole": "534.1 (0.87), 537.8 (1.05)", "r²SCAN, half a hole": "533.9 (0.83), 537.6 (1.28)", "LAK, whole hole": "534.2 (0.86), 535.7 (0.84), 537.8 (1.00)"}, "edge_eV": {"r²SCAN, whole hole": 531.86, "r²SCAN, half a hole": 531.7, "LAK, whole hole": 531.82}, "mean_energy_eV": {"r²SCAN, whole hole": 538.09, "r²SCAN, half a hole": 538.38, "LAK, whole hole": 538.07}}, "change_from_the_perfect_film_eV": {"edge": {"r²SCAN, whole hole": 0.49, "r²SCAN, half a hole": 0.5, "LAK, whole hole": 0.46}, "mean energy": {"r²SCAN, whole hole": -0.25, "r²SCAN, half a hole": -0.16, "LAK, whole hole": -0.26}}, "run_times": ["r²SCAN ground state, with core levels and field gradients, in VASP, 2 runs (179 to 180 atoms): 663 to 705 s each on 16 vCPUs (AMD EPYC).", "r²SCAN single point with a core hole, and its absorption at that density, in VASP, 2 runs (179 to 180 atoms): 2,050 to 3,320 s each on 16 vCPUs (AMD EPYC, Intel Xeon).", "r²SCAN single point with half a core hole, and its absorption at that density, in VASP, 2 runs (179 to 180 atoms): 2,232 to 2,828 s each on 16 vCPUs (AMD EPYC, Intel Xeon).", "LAK single point with a core hole, and its absorption at that density, in VASP, 2 runs (179 to 180 atoms): 2,492 to 3,481 s each on 16 vCPUs (AMD EPYC).", "LAK ground state, with core levels and field gradients, in VASP, 2 runs (179 to 180 atoms): 903 to 1,111 s each on 16 vCPUs (AMD EPYC)."]}